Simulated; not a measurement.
{"formula": "ScZrV2O6", "space_group": "P1", "property": "magnetic ground state among collinear orders", "method": {"name": "r²SCAN+U (U = 1 eV on V)", "program": "dft", "known_error": "On oxides and halides with a U in our tests, it told rightly whether a magnet has a net moment or is an antiferromagnet in 158 of 184, missed measured ordered moments by 0.3 μB on average, and gave an order to 10 of 11 that really have none. Its competing phases and elements may have used any of our builds. Put on one zero, their energies agreed within 0.13 meV per atom in nine of ten, but about one magnetic run in fifty ended in another state."}, "notes": ["The moments are spins alone, and a site's is that within a sphere whose radius is about 0.4 of its atom's shortest bond.", "A label such as V2 counts that element's sites, in the structure's order.", "In our tests on oxides, the gap in r²SCAN with a U missed measured ones by 0.5 eV on average, and was about as often too wide as too narrow.", "With a U, an order of the d orbitals can distort a crystal far more than it really does."], "caution": "Some of these results are doubtful; see the notes after them.", "structure": {"cell": {"a": 5.232, "b": 5.249, "c": 5.595, "alpha": 117.37, "beta": 90.07, "gamma": 119.6}, "sites": [["Sc", "1a", 0, 0, 0], ["Zr", "1a", 0.5035, 0.9995, 0.5025], ["V", "1a", 0.2998, 0.5914, 0.8908], ["V", "1a", 0.7981, 0.5865, 0.3855], ["O", "1a", 0.0971, 0.7743, 0.1735], ["O", "1a", 0.1957, 0.7675, 0.6839], ["O", "1a", 0.3942, 0.4868, 0.1753], ["O", "1a", 0.5782, 0.4821, 0.6854], ["O", "1a", 0.6903, 0.0815, 0.181], ["O", "1a", 0.9031, 0.0932, 0.6814]], "relaxed_in": "r²SCAN+U (U = 1 eV on V)", "starting_structure": "a calculated one from the Alexandria database"}, "values": {"magnetic_order": "antiferromagnetic", "kind_of_order_is_decided_in_this_method": true, "net_moment_μB_per_formula_unit": 0.0, "site_moments_μB": {"V2": [2.07, -2.07], "V1": [1.56, -1.56]}, "list_of_orders": [{"order": "spins opposed in none of the V–V pairs at 3.84 Å and all at 3.87 Å", "energy_meV_per_magnetic_atom": -12.9}, {"order": "spins opposed in 1/3 of the V–V pairs at 3.84 Å and 2/3 at 3.87 Å", "energy_meV_per_magnetic_atom": -3.9}, {"order": "parallel spins", "energy_meV_per_magnetic_atom": 0}, {"order": "spins opposed in 1/3 of the V–V pairs at 3.84 Å and 1/3 at 3.87 Å", "energy_meV_per_magnetic_atom": 1.0}, {"order": "the ground state's order (spins opposed in 2/3 of the V–V pairs at 3.84 Å and 1/3 at 3.87 Å)", "energy_meV_per_magnetic_atom": 7.2}, {"order": "spins opposed in all of the V–V pairs at 3.84 Å and all at 3.87 Å", "energy_meV_per_magnetic_atom": 22}]}, "ground_state": {"method": "r²SCAN+U", "program": "dft", "energy_above_hull_meV_per_atom": 38}, "notes_on_the_results": {"notes": ["By their coarse meshes of k-points, the list's energies can be several meV off.", "The crystal's relaxation began in space group R3 with 10 atoms in the primitive cell, and didn't keep that symmetry.", "Spins are opposed in half of the V1–V2 pairs at 3.82 Å and in half at 3.84 Å. The spins form (100) layers 2.2 Å apart, two up and two down.", "This is the lowest state found from nine collinear starts. The list's distances and energies, per V, are from rougher runs with fewer k-points, on the structure relaxed from parallel spins. With the two compared states relaxed and with the full k-points, this state lies 14.1 meV per V below parallel spins. The order that is lowest in the list ends 0.7 meV per V above this one. The list leaves out further states, from +7.9 up.", "This order ends lower than in the list, after a relaxation that strains the crystal by up to 1.0%.", "The electrons with a U may settle in several states, and this is the lowest that a search found in this cell. The orbitals with a U have less symmetry than the starting structure, and the atoms were free to follow."]}}